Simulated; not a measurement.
{"material": "amorphous Sc₀.₈Al₀.₂O₁.₅ on Si", "family": "amorphous insulators on silicon, germanium and other cubic channels", "design": {"channel": "Si", "host": "Sc", "guest": "Al", "share": 0.2, "nitrogen": 0}, "what": "one cell of amorphous Sc₀.₈Al₀.₂O₁.₅", "formula": "Al9Sc35O66", "method": "Quenched from the melt with the learned potential PET-MAD, which also gave the vibrations, and relaxed with its cell in r²SCAN (our DFT code). The gap with vibrations is from one snapshot, so its difference from the gap at rest is noisy. A gap is at Γ. It passes over one filled level for every 20 anions, and up to as many empty ones that are spread over fewer than ten atoms. Our DFT code is version 0.2.0, and VASP is version 6.6.1, in our patched build r10. PET-MAD gives forces in two ways, as the gradient of its energy and by a quicker direct prediction, which needn't agree with it. This cell was quenched with the gradient, and the glasses in the method's own check against measurements with the direct forces. The optical permittivity is from r²SCAN in VASP.", "check_against_measurements": {"summary": "This method failed its check, against internal photoemission from one group on 12 channels and photoemission from seven groups on silicon. Between channels, a change in the insulator's conduction edge over the channel's valence edge was 0.68 eV off (root mean square), where 0.5 was allowed and predicting no change gives 0.70. A change of insulator was 0.69 eV off for electrons, against 0.64, and 0.87 for holes, against 0.92. Without silica, both were about twice as far off as predicting no change. Against internal photoemission, the conduction edges of insulators other than silica lay 0.5 eV too low on silicon, on average, and 0.5 eV too high on germanium. Barriers for holes were 0.7 eV too high on average, and Al₂O₃'s and HfO₂'s on silicon 0.9 to 2.3 eV too high. Nine of the alloy channels weren't compared, SiGe among them. The channel's gap, which the barrier for electrons subtracts, is unchecked, as are the density, the permittivity and the bonds.", "properties": {}}, "caveats": ["By our own rule, a cell is partly crystallised if its cations' strongest Bragg peak is over half a perfect crystal's. Glassy ones have 0.15 to 0.4 of it, and some lie between.", "The hybrid's gaps of these glasses can miss those of real films by about 2 eV either way. Silica's is 9.9 eV against a measured 8.9 (Afanas'ev and Stesmans, 2000)."], "quench_ps": 13.8, "partly_crystallised": false, "density_g_cm3": 3.597, "optical_permittivity_zz": 3.962, "gap_ev": {"r2scan": 4.465, "hse06": 5.703, "dielectric_dependent_pbe0": 6.486, "dielectric_dependent_pbe0_with_vibrations": 6.068}, "cations": {"Al": {"anions_around": 4.444, "median_bond_angstrom": 1.788}, "Sc": {"anions_around": 5.943, "median_bond_angstrom": 2.11}}, "largest_force_left_ev_angstrom": 0.056, "structure_from_learned_potential": {"lattice_angstrom": [[11.011, 0.0, 0.0], [0.0, 11.011, 0.0], [0.0, 0.0, 11.011]], "sites_fractional": [["O", 0.0804, 0.3408, 0.0334], ["Sc", 0.3891, 0.0168, 0.2], ["O", 0.4322, 0.6504, 0.2876], ["O", 0.1316, 0.7697, 0.8543], ["O", 0.9099, 0.1547, 0.2711], ["Sc", 0.712, 0.2597, 0.3472], ["Sc", 0.1804, 0.4681, 0.3548], ["Sc", 0.2946, 0.6645, 0.8758], ["Sc", 0.2166, 0.8126, 0.6587], ["O", 0.6376, 0.6492, 0.0075], ["Sc", 0.4974, 0.5138, 0.4033], ["O", 0.5962, 0.1793, 0.5024], ["O", 0.7376, 0.3826, 0.672], ["O", 0.0011, 0.0272, 0.4476], ["O", 0.4797, 0.9227, 0.5821], ["O", 0.8477, 0.8787, 0.883], ["Sc", 0.8424, 0.4726, 0.7992], ["O", 0.6024, 0.8484, 0.8357], ["Sc", 0.6126, 0.9937, 0.4408], ["O", 0.0254, 0.8146, 0.6363], ["Al", 0.2142, 0.2069, 0.2786], ["Sc", 0.9455, 0.2852, 0.1531], ["Sc", 0.3385, 0.5053, 0.6326], ["O", 0.3666, 0.2249, 0.2455], ["O", 0.2149, 0.3765, 0.6793], ["O", 0.3925, 0.1778, 0.6224], ["O", 0.3812, 0.725, 0.029], ["Sc", 0.0381, 0.6344, 0.5431], ["O", 0.2407, 0.8476, 0.4847], ["O", 0.3409, 0.3201, 0.034], ["Sc", 0.9979, 0.7104, 0.2579], ["Al", 0.8794, 0.0161, 0.9985], ["O", 0.1202, 0.7436, 0.1082], ["O", 0.2107, 0.1668, 0.4364], ["O", 0.1822, 0.1912, 0.8491], ["Sc", 0.2047, 0.1889, 0.6552], ["O", 0.7916, 0.365, 0.2039], ["Al", 0.6545, 0.5082, 0.6166], ["O", 0.8784, 0.6193, 0.8979], ["O", 0.6709, 0.5728, 0.4739], ["Al", 0.3937, 0.0201, 0.6765], ["O", 0.4292, 0.0321, 0.3777], ["O", 0.7046, 0.655, 0.2357], ["O", 0.5157, 0.3068, 0.848], ["Sc", 0.4048, 0.8036, 0.4166], ["Sc", 0.1648, 0.9696, 0.382], ["Al", 0.0425, 0.2471, 0.9096], ["Al", 0.0588, 0.4002, 0.6458], ["O", 0.4535, 0.0499, 0.8229], ["O", 0.095, 0.3106, 0.278], ["O", 0.5396, 0.4524, 0.0953], ["Sc", 0.6633, 0.2369, 0.929], ["O", 0.2059, 0.6317, 0.6343], ["Sc", 0.5454, 0.4886, 0.92], ["Sc", 0.4439, 0.8948, 0.9314], ["O", 0.8942, 0.0291, 0.6978], ["O", 0.516, 0.4284, 0.5923], ["O", 0.1826, 0.5406, 0.9486], ["Sc", 0.0362, 0.6423, 0.9799], ["O", 0.6679, 0.6114, 0.7408], ["O", 0.3177, 0.0095, 0.0199], ["O", 0.5428, 0.3478, 0.3197], ["O", 0.373, 0.8073, 0.7748], ["Sc", 0.3528, 0.1742, 0.9245], ["Al", 0.9003, 0.9937, 0.2897], ["O", 0.0345, 0.2376, 0.6086], ["O", 0.3338, 0.4371, 0.4445], ["O", 0.8345, 0.2477, 0.4837], ["O", 0.7287, 0.4122, 0.9409], ["O", 0.2325, 0.0031, 0.6826], ["Sc", 0.728, 0.7296, 0.3969], ["O", 0.7238, 0.0606, 0.955], ["Al", 0.2178, 0.42, 0.0471], ["Sc", 0.2764, 0.6771, 0.1851], ["O", 0.8295, 0.9637, 0.1422], ["O", 0.0368, 0.9799, 0.973], ["Sc", 0.0132, 0.9016, 0.8062], ["O", 0.5301, 0.9096, 0.1072], ["O", 0.1908, 0.0666, 0.215], ["O", 0.0311, 0.8977, 0.2581], ["Sc", 0.7231, 0.9815, 0.7737], ["Sc", 0.5521, 0.7268, 0.1635], ["O", 0.5473, 0.1875, 0.0752], ["O", 0.6947, 0.1633, 0.7491], ["Sc", 0.5602, 0.2638, 0.6695], ["O", 0.9683, 0.5318, 0.6777], ["Sc", 0.7339, 0.7244, 0.8788], ["O", 0.9205, 0.1792, 0.9969], ["O", 0.4486, 0.6686, 0.5429], ["O", 0.5764, 0.831, 0.3517], ["O", 0.0579, 0.4475, 0.4868], ["O", 0.9577, 0.326, 0.7959], ["Sc", 0.6583, 0.0349, 0.126], ["Sc", 0.8521, 0.2189, 0.6609], ["Sc", 0.538, 0.771, 0.673], ["Sc", 0.0044, 0.2179, 0.4279], ["O", 0.7134, 0.8695, 0.6119], ["Al", 0.4718, 0.3174, 0.1527], ["O", 0.1395, 0.645, 0.346], ["Sc", 0.1517, 0.9265, 0.0985], ["O", 0.4121, 0.5495, 0.8043], ["O", 0.6544, 0.1007, 0.2896], ["O", 0.2478, 0.495, 0.1833], ["Sc", 0.4294, 0.213, 0.4281], ["Sc", 0.7548, 0.523, 0.1138], ["O", 0.9328, 0.589, 0.1344], ["O", 0.7919, 0.9269, 0.3913], ["Sc", 0.893, 0.9085, 0.5477], ["O", 0.3001, 0.8615, 0.2464], ["O", 0.9112, 0.719, 0.4305]]}, "structure_after_r2scan": {"lattice_angstrom": [[11.072, -0.1, -0.033], [-0.1, 10.864, -0.038], [-0.033, -0.038, 11.026]], "sites_fractional": [["O", 0.0842, 0.3354, 0.0352], ["Sc", 0.3888, 0.0207, 0.1988], ["O", 0.4305, 0.6509, 0.2865], ["O", 0.1307, 0.7707, 0.8571], ["O", 0.915, 0.1547, 0.2698], ["Sc", 0.7107, 0.2656, 0.3495], ["Sc", 0.1822, 0.4685, 0.3572], ["Sc", 0.2934, 0.664, 0.8728], ["Sc", 0.2156, 0.8132, 0.6588], ["O", 0.6375, 0.6501, 0.0063], ["Sc", 0.4958, 0.5172, 0.4038], ["O", 0.595, 0.1828, 0.5029], ["O", 0.7371, 0.3826, 0.6696], ["O", 0.0026, 0.0262, 0.4466], ["O", 0.4808, 0.9244, 0.5828], ["O", 0.8481, 0.8811, 0.8812], ["Sc", 0.842, 0.4728, 0.7984], ["O", 0.6017, 0.8482, 0.8344], ["Sc", 0.614, 0.9966, 0.441], ["O", 0.0264, 0.8139, 0.6375], ["Al", 0.2142, 0.2081, 0.2792], ["Sc", 0.946, 0.2871, 0.1529], ["Sc", 0.3401, 0.505, 0.6321], ["O", 0.3657, 0.2267, 0.2454], ["O", 0.2153, 0.3765, 0.6805], ["O", 0.3921, 0.1789, 0.6223], ["O", 0.3805, 0.723, 0.0274], ["Sc", 0.0376, 0.6336, 0.541], ["O", 0.2415, 0.8495, 0.4855], ["O", 0.3443, 0.3225, 0.0333], ["Sc", 0.9968, 0.7066, 0.2578], ["Al", 0.8763, 0.0142, 0.9988], ["O", 0.1191, 0.7409, 0.1096], ["O", 0.2117, 0.167, 0.4363], ["O", 0.179, 0.1895, 0.848], ["Sc", 0.2044, 0.1879, 0.6527], ["O", 0.7904, 0.3631, 0.2041], ["Al", 0.6551, 0.5082, 0.6153], ["O", 0.8776, 0.621, 0.8989], ["O", 0.669, 0.5733, 0.4733], ["Al", 0.3941, 0.0203, 0.6769], ["O", 0.4309, 0.0323, 0.3765], ["O", 0.7063, 0.657, 0.234], ["O", 0.5153, 0.3061, 0.8492], ["Sc", 0.4035, 0.8073, 0.4147], ["Sc", 0.1638, 0.9688, 0.3804], ["Al", 0.0412, 0.2446, 0.9096], ["Al", 0.0603, 0.4001, 0.6485], ["O", 0.4542, 0.0522, 0.823], ["O", 0.0967, 0.3119, 0.2787], ["O", 0.5424, 0.4556, 0.0983], ["Sc", 0.6614, 0.234, 0.9298], ["O", 0.2065, 0.6302, 0.634], ["Sc", 0.5435, 0.488, 0.9212], ["Sc", 0.4463, 0.8957, 0.9311], ["O", 0.8945, 0.0296, 0.697], ["O", 0.5158, 0.4281, 0.5932], ["O", 0.1832, 0.5384, 0.9491], ["Sc", 0.0371, 0.6391, 0.9795], ["O", 0.6684, 0.6125, 0.7391], ["O", 0.3179, 0.0092, 0.0186], ["O", 0.5429, 0.3501, 0.3202], ["O", 0.3722, 0.8088, 0.7735], ["Sc", 0.3502, 0.1745, 0.9224], ["Al", 0.9011, 0.9927, 0.2889], ["O", 0.034, 0.235, 0.6104], ["O", 0.3353, 0.4316, 0.445], ["O", 0.8359, 0.2469, 0.4829], ["O", 0.727, 0.4121, 0.94], ["O", 0.2339, 0.0033, 0.6854], ["Sc", 0.7281, 0.7322, 0.3965], ["O", 0.7201, 0.0571, 0.9563], ["Al", 0.2199, 0.4186, 0.0481], ["Sc", 0.2769, 0.6778, 0.1814], ["O", 0.8279, 0.9619, 0.1424], ["O", 0.0345, 0.982, 0.9757], ["Sc", 0.0147, 0.9034, 0.8074], ["O", 0.5279, 0.909, 0.1091], ["O", 0.1922, 0.0662, 0.2147], ["O", 0.0295, 0.896, 0.2559], ["Sc", 0.7241, 0.981, 0.7717], ["Sc", 0.5528, 0.7246, 0.1627], ["O", 0.5468, 0.1867, 0.0787], ["O", 0.6954, 0.1633, 0.7501], ["Sc", 0.5607, 0.2632, 0.6708], ["O", 0.9691, 0.5314, 0.6774], ["Sc", 0.7334, 0.7249, 0.878], ["O", 0.916, 0.1797, 0.9953], ["O", 0.4459, 0.6673, 0.5402], ["O", 0.5766, 0.8314, 0.3528], ["O", 0.0591, 0.442, 0.4882], ["O", 0.9584, 0.3272, 0.7973], ["Sc", 0.6588, 0.0346, 0.1286], ["Sc", 0.8525, 0.2187, 0.6598], ["Sc", 0.5364, 0.7703, 0.6721], ["Sc", 0.0054, 0.222, 0.4283], ["O", 0.7131, 0.8678, 0.6103], ["Al", 0.4737, 0.3185, 0.1545], ["O", 0.1359, 0.6443, 0.3496], ["Sc", 0.1511, 0.9262, 0.0968], ["O", 0.4141, 0.552, 0.8033], ["O", 0.6579, 0.1027, 0.2918], ["O", 0.2478, 0.494, 0.1852], ["Sc", 0.4277, 0.2169, 0.4299], ["Sc", 0.7535, 0.5211, 0.1124], ["O", 0.9342, 0.5811, 0.1331], ["O", 0.7925, 0.9278, 0.3915], ["Sc", 0.8952, 0.9079, 0.5471], ["O", 0.2984, 0.8613, 0.2467], ["O", 0.9111, 0.7194, 0.4304]]}, "run_times": ["r²SCAN and HSE06 on the channel's crystal in our DFT code (8 atoms): 26 s on 16 vCPUs (Intel Xeon).", "melt and quench of the insulator on the channel with PET-MAD, 10 runs (229 atoms): 603 to 1,257 s each on 16 vCPUs (AMD EPYC, Intel Xeon).", "r²SCAN relaxation of the stack in our DFT code, 10 runs (229 atoms): 97 to 356 s each on 16 vCPUs (AMD EPYC, Intel Xeon).", "melt, quench and vibrations of the glass with PET-MAD, on its energy's gradient, 6 runs (110 atoms): 2,398 to 2,670 s each on 4 vCPUs (Intel Xeon).", "r²SCAN relaxation of the glass in our DFT code, 6 runs (110 atoms): 68 to 309 s each on 16 vCPUs (AMD EPYC, Intel Xeon).", "levels of the glass in our DFT code, once with HSE06 and twice with dielectric-dependent PBE0, 6 runs (110 atoms): 219 to 771 s each on 16 vCPUs (AMD EPYC, Intel Xeon)."]}